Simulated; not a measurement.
{"formula": "BaNd2O4", "space_group": "Pnma", "property": "band gap under pressure", "method": {"name": "r²SCAN, from cells of slightly less and more volume with the shape and atoms relaxed, at 0 K", "program": "our DFT code", "known_error": "In our tests of r²SCAN on nine mostly stiff crystals without moments, the gap's dE/d ln V was on average 1.0 eV from the measured one and its dE/dP 7 meV per GPa, though a soft crystal's error per GPa can be many times that; none of those tests used our PAW files with 4f in the core."}, "notes": ["With 4f held in the core, the band edges are those of the other electrons, and the real crystal may have a 4f level between them.", "The remaining notes are on the crystal's structure and ground state.", "Nd is calculated as trivalent, with its 4f electrons held in the core, so their moment and levels are left out. Its PAW file is pslibrary's, regenerated with an added f projector that was set by agreement with VASP.", "The gap in r²SCAN is usually too narrow, but the 4f levels that are left out, above all Pr's and Tb's, can really lie inside a wide gap, and make the real one narrower still."], "caution": "Some of these results are doubtful; see the notes after them.", "structure": {"cell": {"a": 10.631, "b": 3.617, "c": 12.523}, "sites": [["Ba", "4c", 0.2495, 0.25, 0.1473], ["Nd", "4c", 0.075, 0.25, 0.8874], ["Nd", "4c", 0.0811, 0.25, 0.389], ["O", "4c", 0.0705, 0.25, 0.5771], ["O", "4c", 0.2873, 0.25, 0.8284], ["O", "4c", 0.376, 0.25, 0.5179], ["O", "4c", 0.4869, 0.25, 0.2828]], "relaxed_in": "r²SCAN", "starting_structure": "a calculated one from the Materials Project"}, "values": {"gap_slope_with_pressure_meV_per_GPa": -3.2, "gap_slope_with_log_volume_eV": 0.31, "least_direct_gap_slope_with_log_volume_eV": 0.31, "hydrostatic_bulk_modulus_GPa": 97.2}, "ground_state": {"method": "r²SCAN", "program": "our DFT code", "energy_above_hull_meV_per_atom": 0, "band_gap_eV": 3.59, "magnetic_order_without_4f_moments": "none"}, "notes_on_the_results": {"notes": ["With 2% less and more volume (steps of 0.02 in ln V), and the shape and atoms relaxed, the pressure changes by +1.96 and −1.92 GPa, which is a bulk modulus of 97.2 GPa. Each 1% of volume changes a by 0.54%, b by 0.14% and c by 0.32%.", "The r²SCAN gap changes by −8 meV when squeezed and by +5 meV when stretched, so dE/d ln V is 0.31 eV and dE/dP is −3.2 meV per GPa.", "The gap stays direct, so the least direct gap has nearly the same slope.", "A slope of under 1 eV in the volume is within the method's error, so even its sign is unsure.", "The remaining notes are on the crystal's structure and ground state.", "Learned potentials relaxed some other structures of this formula and put them higher, and DFT didn't calculate them, so one may still be lower."]}, "run_times": {"this_property": ["Our DFT code, r²SCAN relaxation in a fixed cell, 8 runs (28 atoms, 90 k-points): from 21 s (3 steps) to 43 s (5 steps) on 16 vCPUs (AMD EPYC), summing to 4.2 min.", "Our DFT code, r²SCAN single point with band energies, 3 runs (28 atoms): from 12 s (20 k-points, bands at 24 k-points) to 14 s (24 k-points, bands at 28 k-points) on 16 vCPUs (AMD EPYC), summing to 39 s.", "Together these used 78 vCPU-minutes."]}}